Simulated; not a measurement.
{"formula": "WMoSe4", "space_group": "P-6m2", "property": "spontaneous polarisation and its reversal", "method": {"name": "the symmetry of the structure as r²SCAN+rVV10 relaxed it, within 0.03 Å", "program": "dft", "known_error": "A shallow polar well can be lost in this method, as that of SbSI, a real ferroelectric, was in our tests."}, "notes": ["The values leave out spin–orbit coupling."], "caution": "The crystal's structure or ground state is in some doubt; see the notes after the results.", "values": {"spontaneous_polarisation_μC_per_cm2": 0}, "structure": {"cell": {"a": 3.305, "c": 13.125}, "sites": [["W", "1a", 0, 0, 0], ["Mo", "1d", "1/3", "2/3", 0.5], ["Se", "2h", "1/3", "2/3", 0.1267], ["Se", "2i", "2/3", "1/3", 0.3737]], "relaxed_in": "r²SCAN+rVV10", "starting_structure": "a calculated one from the Open Quantum Materials Database"}, "ground_state": {"method": "r²SCAN+rVV10", "program": "dft", "energy_above_hull_meV_per_atom": 3, "magnetic_order": "none"}, "notes_on_the_results": {"notes": ["The polar starting structure relaxes into one that isn't polar, and so has nothing to reverse.", "The remaining notes are on the crystal's structure and ground state.", "The crystal's relaxation began in space group Amm2 with 6 atoms in the primitive cell, and ended within 0.03 Å of the higher symmetry of space group P-6m2.", "At its size, the gap in r²SCAN+rVV10 is typically 20 to 40% too narrow, by our tests, and can be under half the real one."]}}